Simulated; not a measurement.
{"material": "amorphous SiO₂/largely crystalline HfO₂ with an oxide layer of Te, at 10.9×10¹⁴ cations/cm²", "family": "thinner and thicker dipole layers between amorphous silica and largely crystalline hafnia", "design": {"dopant": "Te", "codopant": null, "share": 50, "cations": 12}, "added_cations_1e14_per_cm2": {"Te": 10.88}, "method": "Learned potentials made this structure. NEP89 quenched the two films, and PET-MAD relaxed them, and then, with every mass set to 25 u, melted the middle of the stack at 5000 K, held it at 3200 K for 4.5 ps, cooled it to 1400 K in 9 ps and then to 100 K, and relaxed it. r²SCAN at 500 eV (PAW, Γ point, dipole correction) then relaxed it for up to 12 steps, towards 0.12 eV/Å. Atoms tagged 0 stayed where the potentials put them, and those tagged 2 moved as one body. The undoped stacks' and crystalline oxides' values were calculated beforehand in the DFT code, with the same PAW files. A threshold shift is the vacuum step of a blank, which is the same stack with a layer of HfO₂, less this stack's. The blank's layer has as many cations as this one. What HSE06 adds to the blank is taken from a blank with eight. No cell was tested for whether bonds still join the silica to the hafnia.", "check_against_measurements": "At this dose the method failed its check. With La, Al and Y, mean shifts from the blank were 0.37 V off, where predicting no shift gives 0.29, though the three came out in the measured order. From the stack with no layer, which wasn't the check's zero, they were 0.20 V off. The measured values were interpolated or scaled from other doses, and the other elements and quantities are unchecked at this one. No measured shift was compared for Te.", "limits": "There is no silicon channel, gate metal or fixed charge, and the layer was put at the interface by hand. The potentials have no explicit long-range electrostatics. PET-MAD's energies favour large dipoles more than r²SCAN's do, so it probably exaggerates differences between layers. The slab's free faces can set its gap. The melt's height is fixed by an assumed volume for each oxide, which the added thickness mostly repeats.", "note": "This is one small glass. Its step scatters from glass to glass by 0.6 to 1.2 V, depending on the layer, so only the mean of many is a prediction. A state's shares are as the DFT code divides it among the atoms, and another division would give other shares.", "zero_of_the_shifts": "The blank only adds HfO₂ to HfO₂, which should shift nothing, yet its vacuum step lies 0.41 ± 0.05 V from that of the stack with no layer, for an unknown cause. So the zero of these shifts is unsure by about that much, and those from the blank were mostly more negative than the measured ones.", "threshold_shift_of_all_cells_V": {"mean": -0.941, "standard_error": 0.08, "cells": 128, "mean_from_the_stack_with_no_layer": -0.531}, "r2SCAN": {"vacuum_step_hafnia_less_silica_eV": -0.823, "slab_gap_eV": 2.383, "highest_filled_state_shares": {"O": 0.82, "Si": 0.0, "Hf": 0.04, "Te": 0.14}, "lowest_empty_state_shares": {"O": 0.42, "Si": 0.02, "Hf": 0.0, "Te": 0.56}, "threshold_shift_V": -1.201, "largest_force_left_eV_per_angstrom": 0.376, "dopants": {"Te": {"effective_coordination_number": 3.35, "oxygen_bond_angstrom": 1.932, "share_of_its_oxygens_on_Si": 0.26, "share_of_its_oxygens_on_Hf": 0.41}}, "Si_O_Si_bridges": 44, "oxygens_on_one_Si": 9, "O_O_bonds": 0}, "structure_from_the_learned_potentials": {"cell_angstrom": [10.5, 10.5, 32.0], "elements": "O Si Si Si O O O Si O O O O O O O Si O O Si Si O O Si O O Si O O Si O Si O Si O Si O O O Si O O O O O Si Si O O O Si O O O O Si O O Si O O O O O Si O Si O Si Si Si O O O O O Hf O Hf O O Hf Hf Hf Hf Hf O O O Hf O O O O Hf O Hf O O O O O O O O O O O O O Hf O Hf Hf O Hf Hf O O O O Hf Hf O O O Hf O O Hf O Hf Hf Hf O O O Hf O O O O Hf O O O Te O O O O O Te Te Te Te Te Te O O Te Te O O O O O Te Te O O O Te O O O O O O O O", "tags": "111010100110101011000100100011101000011111101111011010101000010100111010111121111111212121222221221212221222122122211111211122211122221122122121111111111111111111111111111111111111", "positions_angstrom": [[8.416, 1.515, 13.173], [9.313, 7.961, 12.323], [2.992, 7.67, 10.472], [6.634, 8.382, 7.584], [5.457, 3.396, 10.896], [3.826, 2.789, 8.899], [8.847, 9.495, 12.483], [9.465, 2.589, 8.352], [0.504, 2.255, 7.888], [5.794, 7.437, 13.689], [1.848, 6.751, 9.781], [0.215, 10.23, 7.845], [10.142, 7.468, 13.664], [9.564, 5.928, 6.164], [6.481, 10.267, 13.538], [0.152, 10.073, 6.21], [4.213, 4.704, 13.396], [7.908, 4.363, 11.114], [8.408, 1.641, 5.915], [4.251, 2.934, 7.359], [5.741, 6.997, 7.586], [3.349, 4.484, 16.037], [5.97, 5.375, 7.507], [7.142, 5.053, 6.443], [10.197, 7.702, 11.023], [5.689, 0.572, 6.177], [8.088, 7.968, 7.041], [10.138, 7.206, 8.475], [2.911, 0.225, 10.938], [2.391, 9.089, 10.83], [6.433, 4.616, 10.546], [8.391, 1.663, 7.55], [3.911, 3.07, 10.486], [6.766, 9.087, 9.026], [2.854, 0.858, 6.223], [1.548, 0.157, 5.55], [4.211, 0.313, 5.507], [1.541, 0.762, 10.04], [0.232, 6.675, 9.868], [7.994, 7.03, 12.351], [3.034, 4.374, 11.016], [10.0, 3.493, 12.386], [3.381, 1.822, 11.277], [4.683, 4.481, 7.06], [8.084, 10.481, 13.525], [5.398, 9.083, 10.014], [6.044, 8.614, 11.437], [9.434, 2.596, 9.972], [3.076, 2.492, 6.298], [9.441, 3.925, 10.917], [10.298, 5.171, 10.33], [6.43, 4.784, 8.942], [6.599, 3.716, 15.66], [9.149, 4.119, 7.955], [6.402, 7.232, 12.148], [2.651, 0.53, 7.833], [4.353, 7.874, 9.609], [9.586, 7.378, 6.941], [9.504, 0.503, 5.516], [8.792, 3.213, 5.516], [6.974, 1.133, 5.326], [2.772, 0.057, 12.66], [6.045, 9.573, 6.671], [2.03, 1.008, 13.714], [5.433, 1.809, 7.214], [8.686, 4.574, 6.461], [2.46, 2.575, 14.012], [9.828, 2.269, 13.431], [3.143, 5.304, 12.322], [1.196, 0.878, 8.467], [1.71, 5.575, 13.172], [10.424, 8.464, 6.044], [8.775, 2.564, 22.895], [3.216, 2.854, 20.963], [5.144, 0.02, 22.682], [9.795, 4.246, 19.36], [10.184, 1.332, 24.859], [3.051, 4.217, 22.487], [6.872, 6.331, 16.722], [8.1, 5.693, 19.208], [4.913, 1.459, 21.259], [10.239, 3.983, 22.611], [10.1, 9.546, 22.562], [6.653, 8.979, 22.488], [6.684, 5.111, 26.247], [2.989, 8.078, 20.96], [4.935, 9.063, 26.612], [4.846, 2.884, 22.947], [4.935, 7.695, 25.141], [9.229, 5.32, 15.908], [3.179, 3.86, 24.661], [6.683, 6.578, 24.853], [10.187, 3.86, 24.664], [10.183, 5.109, 26.25], [3.182, 1.331, 24.856], [8.348, 1.524, 21.136], [4.931, 3.814, 26.612], [1.436, 9.059, 26.613], [1.296, 5.323, 22.741], [10.183, 6.579, 24.857], [1.42, 0.003, 22.775], [1.436, 3.813, 26.624], [1.433, 1.002, 26.674], [8.433, 1.006, 26.673], [4.791, 7.974, 23.005], [8.43, 6.257, 26.671], [6.691, 3.858, 24.664], [4.935, 1.004, 26.666], [8.57, 7.936, 22.964], [4.934, 2.445, 25.14], [6.691, 9.108, 24.658], [1.5, 1.454, 21.281], [1.433, 7.694, 25.138], [1.432, 6.256, 26.671], [8.434, 7.696, 25.139], [1.436, 6.846, 21.349], [0.379, 3.311, 20.78], [5.356, 8.876, 20.704], [1.499, 2.697, 22.997], [1.496, 7.983, 23.061], [10.184, 10.356, 26.244], [3.217, 9.4, 22.527], [10.179, 0.6, 21.02], [3.026, 5.581, 20.908], [3.185, 6.58, 24.857], [6.686, 10.36, 26.243], [10.186, 9.109, 24.657], [0.058, 6.041, 20.017], [8.7, 6.969, 20.985], [10.341, 8.232, 21.1], [1.433, 2.447, 25.148], [8.436, 2.449, 25.146], [3.183, 10.356, 26.243], [8.439, 3.814, 26.622], [8.579, 2.751, 19.529], [6.731, 6.937, 21.652], [3.182, 5.108, 26.248], [6.687, 1.33, 24.853], [1.814, 1.538, 19.111], [4.935, 6.256, 26.674], [8.437, 9.063, 26.614], [4.729, 6.819, 21.127], [3.183, 9.108, 24.656], [8.875, 5.102, 21.766], [6.629, 2.631, 21.366], [3.221, 2.779, 18.711], [5.902, 5.941, 11.341], [8.634, 10.157, 15.037], [6.161, 9.006, 15.942], [2.207, 0.164, 15.101], [4.735, 1.789, 19.138], [0.36, 4.314, 15.754], [6.319, 5.241, 18.661], [1.555, 7.346, 13.967], [1.726, 0.425, 16.988], [6.363, 4.286, 22.41], [5.096, 9.124, 14.364], [8.311, 9.344, 17.696], [1.292, 6.585, 15.669], [7.365, 5.302, 15.215], [8.135, 8.595, 16.073], [0.27, 3.901, 17.582], [0.472, 1.146, 13.282], [7.892, 8.673, 20.132], [4.738, 5.389, 22.785], [3.145, 9.717, 17.576], [4.088, 3.341, 14.84], [2.508, 7.875, 17.053], [8.179, 10.391, 22.479], [5.405, 6.855, 19.002], [6.695, 0.504, 20.24], [6.43, 9.395, 19.214], [3.43, 6.858, 11.868], [4.486, 10.385, 10.262], [3.095, 1.87, 16.896], [0.956, 8.89, 16.678], [3.528, 7.928, 15.419], [3.19, 0.34, 21.076], [9.829, 2.835, 14.972], [5.651, 4.843, 20.514]]}, "structure_after_r2SCAN": {"cell_angstrom": [10.5, 10.5, 32.0], "elements": "O Si Si Si O O O Si O O O O O O O Si O O Si Si O O Si O O Si O O Si O Si O Si O Si O O O Si O O O O O Si Si O O O Si O O O O Si O O Si O O O O O Si O Si O Si Si Si O O O O O Hf O Hf O O Hf Hf Hf Hf Hf O O O Hf O O O O Hf O Hf O O O O O O O O O O O O O Hf O Hf Hf O Hf Hf O O O O Hf Hf O O O Hf O O Hf O Hf Hf Hf O O O Hf O O O O Hf O O O Te O O O O O Te Te Te Te Te Te O O Te Te O O O O O Te Te O O O Te O O O O O O O O", "tags": "111010100110101011000100100011101000011111101111011010101000010100111010111121111111212121222221221212221222122122211111211122211122221122122121111111111111111111111111111111111111", "positions_angstrom": [[8.521, 1.472, 13.193], [9.347, 7.922, 12.332], [2.994, 7.677, 10.441], [6.634, 8.382, 7.584], [5.469, 3.412, 10.9], [3.826, 2.789, 8.899], [9.006, 9.487, 12.458], [9.465, 2.589, 8.352], [0.504, 2.255, 7.888], [5.686, 7.433, 13.669], [1.866, 6.746, 9.737], [0.215, 10.23, 7.845], [10.182, 7.41, 13.664], [9.564, 5.928, 6.164], [6.686, 10.12, 13.646], [0.152, 10.073, 6.21], [4.209, 4.721, 13.346], [7.93, 4.393, 11.1], [8.408, 1.641, 5.915], [4.251, 2.934, 7.359], [5.741, 6.997, 7.586], [3.529, 4.392, 16.026], [5.97, 5.375, 7.507], [7.142, 5.053, 6.443], [10.214, 7.609, 11.033], [5.689, 0.572, 6.177], [8.088, 7.968, 7.041], [10.138, 7.206, 8.475], [2.933, 0.223, 10.934], [2.384, 9.089, 10.801], [6.445, 4.637, 10.551], [8.391, 1.663, 7.55], [3.927, 3.07, 10.481], [6.766, 9.087, 9.026], [2.854, 0.858, 6.223], [1.548, 0.157, 5.55], [4.211, 0.313, 5.507], [1.553, 0.768, 10.036], [0.255, 6.636, 9.843], [7.973, 7.087, 12.421], [3.039, 4.374, 10.968], [10.018, 3.497, 12.368], [3.389, 1.831, 11.275], [4.683, 4.481, 7.06], [8.258, 10.425, 13.551], [5.404, 9.094, 10.014], [6.051, 8.642, 11.433], [9.417, 2.578, 9.968], [3.076, 2.492, 6.298], [9.452, 3.915, 10.903], [10.337, 5.123, 10.278], [6.43, 4.784, 8.942], [6.694, 3.857, 15.225], [9.149, 4.119, 7.955], [6.38, 7.268, 12.171], [2.651, 0.53, 7.833], [4.364, 7.885, 9.594], [9.586, 7.378, 6.941], [9.504, 0.503, 5.516], [8.792, 3.213, 5.516], [6.974, 1.133, 5.326], [2.876, 0.022, 12.65], [6.045, 9.573, 6.671], [2.127, 0.978, 13.7], [5.433, 1.809, 7.214], [8.686, 4.574, 6.461], [2.573, 2.528, 14.038], [9.934, 2.242, 13.385], [3.141, 5.303, 12.272], [1.196, 0.878, 8.467], [1.702, 5.571, 13.095], [10.424, 8.464, 6.044], [8.924, 2.158, 22.91], [3.373, 2.445, 21.026], [5.282, -0.398, 22.715], [9.928, 3.881, 19.473], [10.326, 0.92, 24.913], [3.203, 3.82, 22.558], [6.976, 6.075, 17.0], [8.22, 5.229, 19.243], [5.062, 1.019, 21.287], [10.398, 3.567, 22.659], [10.248, 9.115, 22.617], [6.779, 8.564, 22.606], [6.826, 4.699, 26.301], [3.148, 7.662, 21.009], [5.077, 8.651, 26.666], [5.002, 2.47, 22.984], [5.077, 7.283, 25.195], [9.344, 5.166, 15.997], [3.321, 3.449, 24.715], [6.825, 6.167, 24.907], [10.329, 3.448, 24.718], [10.325, 4.698, 26.304], [3.323, 0.92, 24.91], [8.506, 1.11, 21.132], [5.072, 3.402, 26.666], [1.578, 8.648, 26.667], [1.445, 4.921, 22.784], [10.324, 6.168, 24.911], [1.559, -0.394, 22.832], [1.577, 3.401, 26.678], [1.574, 0.591, 26.728], [8.575, 0.594, 26.727], [4.926, 7.558, 23.046], [8.572, 5.846, 26.725], [6.832, 3.447, 24.718], [5.076, 0.592, 26.72], [8.714, 7.53, 23.018], [5.076, 2.033, 25.194], [6.833, 8.696, 24.712], [1.638, 1.047, 21.335], [1.575, 7.283, 25.193], [1.574, 5.844, 26.725], [8.576, 7.285, 25.193], [1.578, 6.421, 21.367], [0.557, 2.905, 20.841], [5.593, 8.467, 20.726], [1.644, 2.295, 23.048], [1.614, 7.591, 23.088], [10.325, 9.945, 26.298], [3.328, 8.982, 22.584], [10.335, 0.175, 21.067], [3.192, 5.158, 20.982], [3.327, 6.168, 24.911], [6.828, 9.948, 26.297], [10.328, 8.697, 24.711], [0.325, 5.684, 19.91], [8.817, 6.605, 20.921], [10.455, 7.82, 21.134], [1.575, 2.035, 25.202], [8.577, 2.037, 25.2], [3.324, 9.944, 26.297], [8.58, 3.402, 26.677], [8.754, 2.337, 19.571], [6.924, 6.62, 21.647], [3.324, 4.697, 26.302], [6.829, 0.919, 24.908], [1.968, 1.253, 19.152], [5.077, 5.845, 26.728], [8.579, 8.651, 26.668], [4.884, 6.405, 21.161], [3.325, 8.696, 24.71], [9.173, 4.722, 21.635], [6.767, 2.187, 21.404], [3.392, 2.492, 18.833], [5.929, 5.969, 11.339], [8.964, 10.125, 15.014], [6.55, 8.709, 15.965], [2.206, 0.116, 15.084], [4.872, 1.434, 19.174], [0.445, 4.15, 15.864], [6.437, 4.854, 18.675], [1.583, 7.318, 13.901], [1.774, 0.401, 16.982], [6.511, 3.837, 22.434], [5.285, 9.078, 14.595], [8.282, 10.028, 17.703], [1.428, 6.578, 15.6], [7.515, 5.483, 15.319], [8.543, 8.857, 16.368], [0.283, 3.52, 17.601], [0.599, 1.161, 13.17], [8.102, 8.073, 19.615], [4.927, 4.966, 22.827], [3.131, 9.636, 17.538], [4.234, 3.343, 14.746], [2.499, 7.821, 17.028], [8.301, 9.928, 22.418], [5.464, 6.401, 19.084], [6.866, 0.073, 20.218], [6.543, 9.004, 19.187], [3.431, 6.856, 11.824], [4.488, 10.396, 10.232], [3.188, 1.75, 16.954], [0.919, 8.837, 16.688], [3.693, 7.883, 15.52], [3.326, -0.083, 21.116], [10.0, 2.753, 14.946], [5.835, 4.432, 20.578]]}, "run_times": ["melt and quench of 2 cells with the learned potential PET-MAD, 64 runs (180 atoms): 2,871 to 10,060 s each on 4 vCPUs (AMD EPYC, Intel Xeon).", "r²SCAN relaxation, 128 runs (180 atoms): 181 to 1,734 s each on 16 vCPUs (AMD EPYC, Intel Xeon).", "HSE06 single point, 4 runs (180 atoms): 1,315 to 2,470 s each on 16 vCPUs (Intel Xeon)."]}